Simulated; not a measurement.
{"formula": "La5Zn2Al", "space_group": "I4/mcm", "property": "relaxed structure and formation energy", "method": {"name": "r²SCAN", "program": "dft", "known_error": "On alloys and other crystals with few anions or none in our tests, it missed measured formation enthalpies by 0.05 eV per atom and volumes by 1.5% on average. Its competing phases and elements may have used any of our builds. Put on one zero, their energies agreed within 0.13 meV per atom in nine of ten, but about one magnetic run in fifty ended in another state."}, "notes": ["The hull is built from a list of measured and predicted phases of these elements, in the same method. Most of those were relaxed by a learned potential and then loosely by DFT, which in a few left the potential's cell as it was.", "The states at the Fermi level are averaged over about 0.1 eV.", "A label such as La1 counts that element's sites, in the structure's order.", "The formation energy is relative to double hcp La, hcp Zn and fcc Al.", "Our list of phases has no other structure of this formula, so none was compared."], "caution": "Some of these results are doubtful; see the notes after them.", "values": {"formation_energy_eV_per_atom": -0.264, "energy_above_hull_meV_per_atom": 33, "cohesive_energy_eV_per_atom": 3.54, "band_gap_eV": 0.0, "states_at_fermi_level_per_eV_per_atom": 1.01, "unenhanced_sommerfeld_coefficient_mJ_per_K2_per_mol_of_atoms": 2.39, "density_g_per_cm3": 5.95, "volume_Å3_per_atom": 29.74, "magnetic_order": "ferromagnetic", "kind_of_order_is_decided_in_this_method": true, "net_moment_μB_per_formula_unit": 0.35, "dimensions_of_bonding": 3, "is_polar": false, "nearest_neighbours_Å": {"La–Zn": 3.15, "La–Al": 3.21}, "neighbours": {"La1": "2 Al at 3.21 Å, 4 Zn at 3.35 Å and 8 La at 3.76 Å", "La2": "3 Zn (1 at 3.15 and 2 at 3.19 Å), 7 La at 3.38 to 3.90 Å and 2 Al at 3.48 Å", "Zn": "8 La (2 at 3.15, 4 at 3.19 and 2 at 3.35 Å) and 1 Zn at 3.28 Å", "Al": "10 La (2 at 3.21 and 8 at 3.48 Å)"}, "lowest_mixture_of_other_formulas": [{"formula": "La2Zn", "space_group": "I4/mmm", "share_of_atoms": 0.75, "formation_energy_eV_per_atom": -0.242, "structure_is_by_analogy": true}, {"formula": "LaAl", "space_group": "Cmcm", "share_of_atoms": 0.25, "formation_energy_eV_per_atom": -0.466, "structure_is_from": "the Materials Project"}], "energy_above_that_mixture_meV_per_atom": 33}, "structure": {"cell": {"a": 8.607, "c": 12.844}, "sites": [["La", "4c", 0, 0, 0], ["La", "16l", 0.1602, 0.6602, 0.1497], ["Zn", "8h", 0.3651, 0.8651, 0], ["Al", "4a", 0, 0, 0.25]], "relaxed_in": "r²SCAN", "before_relaxation": {"source": "a calculated one from the Alexandria database", "space_group": "I4/mcm", "cell": {"a": 8.581, "c": 12.799}, "sites": [["La", "4c", 0, 0, 0], ["La", "16l", 0.1613, 0.6613, 0.1511], ["Zn", "8h", 0.3664, 0.8664, 0], ["Al", "4a", 0, 0, 0.25]]}}, "notes_on_the_results": {"notes": ["DFT reaches this structure both by itself and after a learned potential has taken the relaxation's first steps. No distortion of lower symmetry was looked for, except any that an order of spins or orbitals brings, so the crystal may be unstable against one.", "DFT often gives a metal weak moments that the real one lacks, so this one's may not be real."]}, "run_times": {"relaxation_and_ground_state": ["The learned potential PET-MAD, first guess at the structure, which DFT may not use (16 atoms): 20 s on 4 vCPUs (AMD EPYC).", "r²SCAN single point, 7 runs (16 atoms): from 17 s (75 k-points, light settings) to 99 s (75 k-points, spin-polarised, light settings) on 4 vCPUs (AMD EPYC), summing to 6.0 min.", "r²SCAN single point, 4 runs (16 atoms, spin-polarised): from 18 s (75 k-points, light settings) to 54 s (200 k-points) on 16 vCPUs (AMD EPYC), summing to 2.4 min.", "r²SCAN relaxation, 2 runs (16 atoms, spin-polarised): 28 s (75 k-points, 2 steps) and 77 s (5×5×5 k-mesh, 7 steps) on 16 vCPUs (AMD EPYC).", "r²SCAN single point with band energies (16 atoms, 200 k-points, bands at 61 k-points, spin-polarised): 84 s on 16 vCPUs (AMD EPYC).", "Together these used 1.9 vCPU-hours."]}}